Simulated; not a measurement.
{"formula": "Bi2Ga4O9", "space_group": "Pbam", "property": "the elastic constants, and the bulk, shear and Young's moduli, in a hybrid", "method": {"name": "small strains in a hybrid, starting from the crystal as relaxed in B3LYP", "program": "dft", "run_in": "B3LYP", "as_run": ["The DFT code strained the relaxed crystal in B3LYP. Its stresses are corrected for a coarse k-mesh by runs of r²SCAN."], "in_general": "The crystal is strained slightly along each independent direction, in the hybrid that relaxed it and its own magnetic order. Each cell's atoms are relaxed on a coarse k-mesh, and r²SCAN's change of stress on a fine one corrects for that, except in a magnetic or correlated insulator, or where a strain nearly closes r²SCAN's gap. The moduli are Hill's means at 0 K. The DFT code relaxes the crystal and each strained cell's atoms, and gives the stresses. Our own scripts combine them and fit the constants."}, "notes": ["The DFT code strained the relaxed crystal in B3LYP. Its stresses are corrected for a coarse k-mesh by runs of r²SCAN."], "values": {"bulk_modulus_in_GPa": 95, "shear_modulus_in_GPa": 55, "Young's_modulus_in_GPa": 139}, "structure": {"cell": {"a": 8.079, "b": 8.432, "c": 5.973}, "sites": [["Bi", "4g", 0.1823, 0.3238, 0], ["Ga", "4e", 0, 0, 0.2596], ["Ga", "4h", 0.149, 0.6602, 0.5], ["O", "2d", 0, 0.5, 0.5], ["O", "4g", 0.1458, 0.066, 0], ["O", "4h", 0.1344, 0.0876, 0.5], ["O", "8i", 0.1279, 0.7904, 0.2457]], "relaxed_in": "B3LYP", "starting_structure": "a measured one from the Crystallography Open Database"}, "notes_on_the_results": {"notes": ["Elastic constants in GPa (atoms relaxed under strains of about 1%, x along a and y in the plane of a and b): C₁₁ = 141, C₁₂ = 66.8, C₁₃ = 52.0, C₂₂ = 149, C₂₃ = 62.9, C₃₃ = 210, C₄₄ = 64.6, C₅₅ = 42.4, C₆₆ = 73.9.", "A polycrystal, by Hill's mean: bulk modulus 95.0 GPa, shear modulus 55.5 GPa, Young's modulus 139 GPa, Poisson's ratio 0.26.", "Held at the hybrid's lattice and not its own, and with its atoms relaxed, r²SCAN gives a bulk modulus of 88.1 GPa and a shear modulus of 54.4 GPa."]}, "run_times": {"this_calculation": ["r²SCAN relaxation in a fixed cell for the elastic constants, 7 runs (30 atoms, 54 k-points, 5 steps): 22 to 54 s each on 16 vCPUs, summing to 4.5 min.", "B3LYP relaxation in a fixed cell for the elastic constants, 6 runs (30 atoms, 8 k-points, 3 steps): 43 s to 2.0 min each on 16 vCPUs, summing to 6.1 min.", "r²SCAN single point for the elastic constants, 6 runs (30 atoms, 8 k-points): 8 to 10 s each on 4 vCPUs (AMD EPYC), summing to 53 s.", "r²SCAN single point for the elastic constants, 6 runs (30 atoms, 54 k-points): 7 to 11 s each on 16 vCPUs (AMD EPYC), summing to 50 s.", "Together these used 3.1 vCPU-hours."]}}